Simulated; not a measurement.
{"formula": "Co2AlSi", "space_group": "P4/mmm", "property": "relaxed structure and formation energy", "method": {"name": "r²SCAN", "program": "dft", "known_error": "On magnetic metals in our tests, it missed measured formation enthalpies by 0.08 eV per atom and volumes by 2% on average. Its competing phases and elements may have used any of our builds. Put on one zero, their energies agreed within 0.13 meV per atom in nine of ten, but about one magnetic run in fifty ended in another state."}, "notes": ["A learned potential took the relaxation's first steps, and DFT finished it. No distortion of lower symmetry was looked for, except any that an order of spins or orbitals brings, so the crystal may be unstable against one.", "The hull is built from a list of measured and predicted phases of these elements, in the same method. Most of those were relaxed by a learned potential and then loosely by DFT, which in a few left the potential's cell as it was.", "In our tests the cohesive energies of 22 transition metals missed by 0.4 eV per atom on average, and a compound carries its elements' errors in proportion.", "The states at the Fermi level are averaged over about 0.1 eV.", "The formation energy is relative to ferromagnetic fcc Co (lower in r²SCAN than its usual form), fcc Al and diamond Si.", "r²SCAN puts the magnetic metals Cr, Fe and Co too low in energy beside many of their compounds, so one that has been made can seem unstable, most of all where that element is among its competing phases. In our tests, the formation energies of CoSb, Co₂P, Zr₂Co, HfCo₂, FeGe, FeSi and Cr₃Si lay about 0.1 to 0.2 eV per atom above measured ones, but those of Pt's alloys with Cr or Fe (CrPt₃, FePt, FePt₃ and Fe₃Pt) lay about as far below.", "r²SCAN can give a metal moments that are too large, or that the real one lacks, and can choose the wrong order."], "values": {"formation_energy_eV_per_atom": -0.508, "energy_above_hull_meV_per_atom": 9, "cohesive_energy_eV_per_atom": 4.94, "band_gap_eV": 0.0, "states_at_fermi_level_per_eV_per_atom": 0.24, "unenhanced_sommerfeld_coefficient_mJ_per_K2_per_mol_of_atoms": 0.57, "density_g_per_cm3": 6.64, "volume_Å3_per_atom": 10.82, "magnetic_order": "ferromagnetic", "kind_of_order_is_decided_in_this_method": true, "net_moment_μB_per_formula_unit": 1.24, "dimensions_of_bonding": 3, "is_polar": false, "nearest_neighbours_Å": {"Co–Al": 2.41, "Co–Si": 2.41}, "neighbours": {"Co": "4 Al at 2.41 Å, 4 Si at 2.41 Å and 6 Co (4 at 2.78 and 2 at 2.80 Å)", "Al": "8 Co at 2.41 Å, 4 Si at 2.78 Å and 2 Al at 2.80 Å", "Si": "8 Co at 2.41 Å, 4 Al at 2.78 Å and 2 Si at 2.80 Å"}, "lowest_mixture_of_other_formulas": [{"formula": "Co6Al5Si", "space_group": "Cmmm", "share_of_atoms": 0.6, "formation_energy_eV_per_atom": -0.538, "structure_is_from": "Alexandria"}, {"formula": "CoSi", "space_group": "P2_13", "share_of_atoms": 0.4, "formation_energy_eV_per_atom": -0.479, "structure_is_from": "the Materials Project"}], "energy_above_that_mixture_meV_per_atom": 6}, "structure": {"cell": {"a": 3.93, "c": 2.801}, "sites": [["Co", "2e", 0, 0.5, 0.5], ["Al", "1a", 0, 0, 0], ["Si", "1c", 0.5, 0.5, 0]], "relaxed_in": "r²SCAN", "before_relaxation": {"source": "a calculated one from the Alexandria database", "space_group": "P4/mmm", "cell": {"a": 3.966, "c": 2.828}, "sites": [["Co", "2e", 0, 0.5, 0.5], ["Al", "1a", 0, 0, 0], ["Si", "1c", 0.5, 0.5, 0]]}}, "notes_on_the_results": {"notes": ["The crystal lies 9 meV per atom above another structure of this formula, one built by analogy with a form of Fe₂AlSi, in space group Fm-3m. That structure has a formation energy of −0.517 eV per atom and 10.8 Å³ per atom, and is listed with 4 atoms in its primitive cell. On its own mesh of k-points, that structure's gap is zero in r²SCAN."]}, "run_times": {"relaxation_and_ground_state": ["The learned potential PET-OMat, first guess at the structure, which DFT may not use (4 atoms): 12 s on 4 vCPUs (AMD EPYC).", "r²SCAN single point, 14 runs: from 6 s (4 atoms, 200 k-points, spin-polarised) to 17 s (16 atoms, 252 k-points, spin-polarised, light settings) on 4 vCPUs (AMD EPYC), summing to 2.6 min.", "r²SCAN single point (8 atoms, 1,078 k-points, spin-polarised): 10 s on 16 vCPUs (AMD EPYC).", "r²SCAN relaxation (4 atoms, 882 k-points, spin-polarised, 5 steps): 15 s on 4 vCPUs (AMD EPYC).", "r²SCAN relaxation, 3 runs (spin-polarised): from 12 s (4 atoms, 4,608 k-points, 5 steps) to 14 s (8 atoms, 1,078 k-points, 4 steps) on 16 vCPUs (AMD EPYC), summing to 39 s.", "r²SCAN single point with band energies (4 atoms, 4,608 k-points, bands at 420 k-points, spin-polarised): 6 s on 16 vCPUs (AMD EPYC).", "Together these used 27 vCPU-minutes."]}}